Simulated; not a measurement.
{"formula": "C12H16N6O10", "space_group": "P-1", "property": "effective masses", "method": {"name": "r²SCAN+rVV10 without spin–orbit coupling or phonons, as the bare bands' conductivity masses, averaged over each edge's carriers at 300 K", "program": "The DFT code and BoltzTraP2 26.3.1"}, "notes": ["A carrier's mass is the harmonic mean over directions.", "The distance to the next band is the least at one k-point, among the states within 0.1 eV of the edge.", "Values are capped at 50 mₑ. A heavier mass is only rough, and the interpolation's noise can make it far too light.", "Coordinates of k are in the reciprocal axes of the conventional cell.", "The remaining notes are on the crystal's structure and ground state.", "In a crystal of molecules, the gap in r²SCAN+rVV10 was typically 35 to 45% narrower than by G₀W₀ in our tests."], "caution": "Some of these results are doubtful; see the notes after them.", "values": {"electron_mass_mₑ": 4.2, "electron_masses_by_direction_mₑ": {"at 9° from a": 2.0, "at 17° from the normal to the ac plane": 4.8, "normal to the ab plane": "over 50"}, "electron_density_of_states_mass_mₑ": 5.5, "effective_density_of_conduction_states_at_300_K_per_cm3": 3.3e+20, "conduction_bottom_at": "zone-boundary point k = (0.5, 0, −0.5)", "distance_to_the_next_conduction_band_eV": 0.06, "hole_mass_mₑ": 7.5, "hole_masses_by_direction_mₑ": {"at 7° from [1−10]": 3.2, "at 15° from [10−1]": 15, "at 31° from [111]": 43}, "hole_density_of_states_mass_mₑ": 9.9, "effective_density_of_valence_states_at_300_K_per_cm3": 7.8e+20, "valence_top_at": "near k = (0, 0.06, 0.22)", "distance_to_the_next_valence_band_eV": 0.03}, "structure": {"cell": {"a": 5.161, "b": 6.447, "c": 12.209, "alpha": 102.06, "beta": 95.2, "gamma": 110.09}, "sites": [["C", "2i", 0.0159, 0.3861, 0.2134], ["C", "2i", 0.1093, 0.3197, 0.1132], ["C", "2i", 0.1425, 0.4532, 0.7702], ["C", "2i", 0.25, 0.1714, 0.1114], ["C", "2i", 0.2785, 0.0938, 0.2082], ["C", "2i", 0.4194, 0.9295, 0.2212], ["H", "2i", 0.0755, 0.3834, 0.04], ["H", "2i", 0.2097, 0.0869, 0.4326], ["H", "2i", 0.2414, 0.1671, 0.5785], ["H", "2i", 0.2072, 0.8929, 0.5113], ["H", "2i", 0.2053, 0.5508, 0.4418], ["H", "2i", 0.266, 0.601, 0.5734], ["H", "2i", 0.3356, 0.1167, 0.0378], ["H", "2i", 0.3593, 0.2355, 0.8516], ["O", "2i", 0.1825, 0.374, 0.8539], ["O", "2i", 0.2216, 0.4162, 0.6771], ["O", "2i", 0.3049, 0.6727, 0.5105], ["O", "2i", 0.425, 0.8646, 0.3077], ["O", "2i", 0.4692, 0.1308, 0.8665], ["N", "2i", 0.0599, 0.3114, 0.3047], ["N", "2i", 0.1498, 0.0339, 0.5057], ["N", "2i", 0.1843, 0.1646, 0.3014]], "relaxed_in": "r²SCAN+rVV10", "starting_structure": "a measured one from the Crystallography Open Database"}, "ground_state": {"method": "r²SCAN+rVV10", "program": "dft", "energy_above_hull_meV_per_atom": 217, "magnetic_order": "none"}, "notes_on_the_results": {"notes": ["Electrons, whose edge lies at the zone-boundary point k = (0.5, 0, −0.5): 2.02 mₑ at 9° from a, 4.85 at 17° from the normal to the ac plane and 88 normal to the ab plane, with a harmonic mean of 4.22. Their density-of-states mass, with all bands and valleys, is 5.53 mₑ. At the edge's own wavevector, the next band lies 0.06 eV higher. Among the states within 0.1 eV of the edge, that vertical distance is no smaller.", "HSE06 puts the valence top at Γ, so the holes' masses may differ from these.", "The remaining notes are on the crystal's structure and ground state.", "Its volume ends 5% smaller than in the measured structure from which it began. The calculation leaves out thermal and zero-point expansion."], "on_the_method": {"known_error": "We have no test on crystals of molecules or on bands as narrow as its electrons' and holes', whose masses depend strongly on the functional, and whose real carriers often hop as small polarons."}}, "run_times": {"this_property": ["r²SCAN+rVV10 single point with band energies, 6 runs (44 atoms, 30 k-points): from 7 s (bands at 2 k-points) to 35 s (bands at 303 k-points) on 16 vCPUs, summing to 2.2 min.", "BoltzTraP2, band interpolation and Boltzmann transport (44 atoms, 7 bands, 523 irreducible k-points): 6 s on 4 vCPUs (AMD EPYC).", "Together these used 36 vCPU-minutes."]}}